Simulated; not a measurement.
{"material": "monolayer MoSe₂ on Cr(110)", "family": "contacts to monolayer semiconductors", "design": {"channel": "MoSe2", "contact": "Cr", "face": null}, "system": "monolayer MoSe₂ on Cr(110)", "channel": "MoSe₂", "contact": "Cr", "contact_structure": "bcc", "contact_face": "(110)", "method": "One unstrained sheet on a slab of the contact, relaxed in r²SCAN+rVV10 by our DFT code, with 0.1 eV of Gaussian smearing, from a structure that the learned potential PET-MAD had chosen and relaxed. The free sheet's HSE06 band edges, with spin–orbit shifts from r²SCAN in VASP, are placed by the electrostatic potential at the sheet's innermost atoms. The values are the cells' weighted mean.", "check_against_measurements": {"summary": "Against published spectra of 18 monolayers on clean conductors (such as those of Bruix et al.), hole barriers were 0.20 eV off (root mean square, and 0.64 at worst), and the change from one channel to another 0.13 eV off, while three monolayer transistors' electron barriers (Xing et al. and Liu et al.) were 0.16 to 0.63 eV under the calculated ones. The change from one contact to another is much less sure: in those spectra it was 0.23 eV off, no better than predicting no change (0.20), and in devices, mostly of thicker flakes that were calculated as one sheet, it was 0.34 eV off against 0.42, a gain that rests on one laboratory's series, with only 5 of 14 large calculated changes measured at half their size or more. One more measured contact gave no result, as its relaxation didn't settle. A later comparison, with one spectrum each of MoSSe, WSSe, PtTe₂, phosphorene, arsenene and PbI₂ (such as that of Sakano et al.), was worse: their hole barriers were 0.38 eV off (0.73 for phosphorene), and a change of channel 0.41 eV, against 0.73 for predicting none. Beyond those, only the dichalcogenides of Mo and W, PtSe₂, InSe and GaSe were compared. The other properties, the metallic compounds and most of the other contacts weren't.", "properties": {"electron barrier": {"bar": "missed, with an error of 0.23 eV in a change of contact in spectra, against 0.20 for predicting no change, though it met the bar in devices and, over all the spectra, for a change of channel", "least_change_taken_as_resolved": "0.45 eV"}, "hole barrier": {"bar": "missed, with an error of 0.23 eV in a change of contact in spectra, against 0.20 for predicting no change, though it met the bar in devices and, over all the spectra, for a change of channel", "least_change_taken_as_resolved": "0.45 eV"}}, "failed": {"a barrier's change between two contacts, against spectra": "an error in a change of 0.23 eV, against a bar of 0.40 and 0.20 for predicting no change, though it beat that against devices"}}, "limits": "This is an ideal, clean and static contact to an undoped sheet, unlike a metal that is evaporated straight onto one. The free sheet's edges are moved rigidly, which leaves out the contact's screening of the gap and the mixing of their states. Barriers read from transistors can be far lower. Only pure Fe, Co and Ni have spin, and no charge density wave is looked for, though a contact's free top layer can relax into one. The sheet can shift one thin slab's work function by up to about 0.3 eV.", "caution": "Some of these results are doubtful; see the notes after them.", "definitions": "The electron barrier is the sheet's conduction edge less the Fermi level, and the hole barrier the Fermi level less its valence edge. The spacing is between the two facing planes of atoms. The work of separation parts the two without letting either relax.", "free_sheet": {"structure": "2H", "lattice_A": [3.304, 3.304], "ionisation_energy_eV": 5.622, "electron_affinity_eV": 3.817}, "values": {"electron_barrier_eV": 0.809, "hole_barrier_eV": 0.996, "work_function_of_slab_underside_eV": 5.12, "vacuum_level_change_on_adding_sheet_eV": -0.6, "rigid_work_of_separation_J_per_m2": 1.631, "spacing_between_outer_planes_A": 2.296}, "cells": [{"contact_thickness": "5 planes", "contact_strains": [0.0135, -0.0345], "area_A2": 66.16, "weight": 0.5, "values": {"electron_barrier_eV": 0.796, "hole_barrier_eV": 1.009, "work_function_of_slab_underside_eV": 5.113, "vacuum_level_change_on_adding_sheet_eV": -0.602, "rigid_work_of_separation_J_per_m2": 1.612, "spacing_between_outer_planes_A": 2.322}, "largest_force_eV_per_A": 0.028, "structure_from_learned_potential": {"cell_A": [[0.0, 5.722, 0.0], [-11.563, -2.861, 0.0], [0.0, 0.0, 27.717]], "symbols": ["Mo", "Se", "Se", "Mo", "Se", "Se", "Mo", "Se", "Se", "Mo", "Se", "Se", "Mo", "Se", "Se", "Mo", "Se", "Se", "Mo", "Se", "Se", "Cr", "Cr", "Cr", "Cr", "Cr", "Cr", "Cr", "Cr", "Cr", "Cr", "Cr", "Cr", "Cr", "Cr", "Cr", "Cr", "Cr", "Cr", "Cr", "Cr", "Cr", "Cr", "Cr", "Cr", "Cr", "Cr", "Cr", "Cr", "Cr", "Cr", "Cr", "Cr", "Cr", "Cr", "Cr", "Cr", "Cr", "Cr", "Cr", "Cr", "Cr", "Cr", "Cr", "Cr", "Cr", "Cr", "Cr", "Cr", "Cr", "Cr", "Cr", "Cr", "Cr", "Cr", "Cr", "Cr", "Cr", "Cr", "Cr", "Cr"], "positions_A": [[-14.381, 2.438, 19.053], [-14.333, 4.363, 20.678], [-14.311, 4.351, 17.36], [-11.075, 2.51, 19.035], [-11.024, 4.356, 20.717], [-11.051, 4.36, 17.16], [-12.654, 5.297, 19.053], [-12.701, 7.225, 20.678], [-12.719, 7.21, 17.371], [-7.733, 2.528, 19.022], [-7.737, 4.351, 20.716], [-7.734, 4.355, 17.08], [-9.386, 5.199, 19.027], [-9.39, 7.194, 20.617], [-9.4, 7.188, 17.441], [-4.396, 2.508, 19.035], [-4.449, 4.357, 20.716], [-4.419, 4.359, 17.173], [-6.091, 5.204, 19.028], [-6.081, 7.195, 20.62], [-6.065, 7.189, 17.437], [-1.889, 4.285, 15.043], [-11.561, -0.0, 15.027], [-3.856, 2.878, 15.058], [-1.966, 1.424, 15.043], [0.002, 0.016, 15.057], [-7.708, 2.88, 15.033], [-5.803, 1.434, 15.054], [-3.855, -0.002, 15.032], [-9.62, 1.434, 15.055], [-7.707, 0.017, 15.004], [-5.787, -1.422, 15.032], [-9.631, -1.421, 15.036], [-1.927, 0.0, 13.058], [-11.563, 1.43, 13.058], [-3.854, 4.292, 13.058], [-1.927, 2.861, 13.058], [0.0, 1.43, 13.058], [-7.708, -1.43, 13.058], [-5.781, 2.861, 13.058], [-3.854, 1.43, 13.058], [-9.636, 2.861, 13.058], [-7.708, 1.43, 13.058], [-5.781, 0.0, 13.058], [-9.636, 0.0, 13.058], [-1.927, 1.43, 11.007], [-11.563, -2.861, 11.007], [-3.854, 0.0, 11.007], [-1.927, 4.292, 11.007], [0.0, 2.861, 11.007], [-7.708, 0.0, 11.007], [-5.781, 4.292, 11.007], [-3.854, 2.861, 11.007], [-9.636, -1.43, 11.007], [-7.708, 2.861, 11.007], [-5.781, 1.43, 11.007], [-9.636, 1.43, 11.007], [-1.927, 2.861, 8.968], [-11.563, -1.43, 8.968], [-3.854, 1.43, 8.968], [-1.927, 0.0, 8.968], [0.0, 4.292, 8.968], [-7.708, 1.43, 8.968], [-5.781, 0.0, 8.968], [-3.854, 4.292, 8.968], [-9.636, 0.0, 8.968], [-7.708, -1.43, 8.968], [-5.781, 2.861, 8.968], [-9.636, 2.861, 8.968], [-1.927, 4.292, 7.0], [-11.563, 0.0, 7.0], [-3.854, 2.861, 7.0], [-1.927, 1.43, 7.0], [0.0, 5.722, 7.0], [-7.708, 2.861, 7.0], [-5.781, 1.43, 7.0], [-3.854, 0.0, 7.0], [-9.636, 1.43, 7.0], [-7.708, 0.0, 7.0], [-5.781, 4.292, 7.0], [-9.636, -1.43, 7.0]]}, "structure_after_dft": {"cell_A": [[0.0, 5.722, 0.0], [-11.563, -2.861, 0.0], [0.0, 0.0, 27.717]], "symbols": ["Mo", "Se", "Se", "Mo", "Se", "Se", "Mo", "Se", "Se", "Mo", "Se", "Se", "Mo", "Se", "Se", "Mo", "Se", "Se", "Mo", "Se", "Se", "Cr", "Cr", "Cr", "Cr", "Cr", "Cr", "Cr", "Cr", "Cr", "Cr", "Cr", "Cr", "Cr", "Cr", "Cr", "Cr", "Cr", "Cr", "Cr", "Cr", "Cr", "Cr", "Cr", "Cr", "Cr", "Cr", "Cr", "Cr", "Cr", "Cr", "Cr", "Cr", "Cr", "Cr", "Cr", "Cr", "Cr", "Cr", "Cr", "Cr", "Cr", "Cr", "Cr", "Cr", "Cr", "Cr", "Cr", "Cr", "Cr", "Cr", "Cr", "Cr", "Cr", "Cr", "Cr", "Cr", "Cr", "Cr", "Cr", "Cr"], "positions_A": [[-14.358, 2.819, 19.067], [-14.359, 4.733, 20.704], [-14.288, 4.702, 17.342], [-11.071, 2.822, 19.007], [-11.053, 4.712, 20.701], [-11.017, 4.77, 17.309], [-12.698, 5.683, 19.074], [-12.694, 7.6, 20.701], [-12.76, 7.558, 17.347], [-7.743, 2.838, 18.987], [-7.743, 4.716, 20.699], [-7.745, 4.797, 17.315], [-9.4, 5.69, 19.084], [-9.395, 7.623, 20.669], [-9.417, 7.545, 17.364], [-4.414, 2.821, 19.013], [-4.434, 4.711, 20.703], [-4.478, 4.76, 17.307], [-6.087, 5.687, 19.084], [-6.092, 7.622, 20.67], [-6.063, 7.545, 17.365], [-1.903, 4.335, 15.025], [-11.561, -0.071, 15.026], [-3.853, 2.831, 15.007], [-1.953, 1.472, 15.025], [0.001, -0.03, 15.006], [-7.708, 2.832, 15.004], [-5.791, 1.483, 15.013], [-3.854, -0.064, 15.024], [-9.629, 1.484, 15.012], [-7.707, -0.099, 15.03], [-5.77, -1.4, 14.999], [-9.646, -1.403, 14.992], [-1.927, 0.0, 13.037], [-11.563, 1.43, 13.037], [-3.854, 4.292, 13.037], [-1.927, 2.861, 13.037], [0.0, 1.43, 13.037], [-7.708, -1.43, 13.037], [-5.781, 2.861, 13.037], [-3.854, 1.43, 13.037], [-9.636, 2.861, 13.037], [-7.708, 1.43, 13.037], [-5.781, 0.0, 13.037], [-9.636, 0.0, 13.037], [-1.927, 1.43, 11.012], [-11.563, -2.861, 11.012], [-3.854, 0.0, 11.012], [-1.927, 4.292, 11.012], [0.0, 2.861, 11.012], [-7.708, 0.0, 11.012], [-5.781, 4.292, 11.012], [-3.854, 2.861, 11.012], [-9.636, -1.43, 11.012], [-7.708, 2.861, 11.012], [-5.781, 1.43, 11.012], [-9.636, 1.43, 11.012], [-1.927, 2.861, 8.979], [-11.563, -1.43, 8.979], [-3.854, 1.43, 8.979], [-1.927, 0.0, 8.979], [0.0, 4.292, 8.979], [-7.708, 1.43, 8.979], [-5.781, 0.0, 8.979], [-3.854, 4.292, 8.979], [-9.636, 0.0, 8.979], [-7.708, -1.43, 8.979], [-5.781, 2.861, 8.979], [-9.636, 2.861, 8.979], [-1.927, 4.292, 7.021], [-11.563, 0.0, 7.021], [-3.854, 2.861, 7.021], [-1.927, 1.43, 7.021], [0.0, 5.722, 7.021], [-7.708, 2.861, 7.021], [-5.781, 1.43, 7.021], [-3.854, 0.0, 7.021], [-9.636, 1.43, 7.021], [-7.708, 0.0, 7.021], [-5.781, 4.292, 7.021], [-9.636, -1.43, 7.021]]}}, {"contact_thickness": "6 planes", "contact_strains": [0.0135, -0.0345], "area_A2": 66.16, "weight": 0.5, "values": {"electron_barrier_eV": 0.821, "hole_barrier_eV": 0.984, "work_function_of_slab_underside_eV": 5.128, "vacuum_level_change_on_adding_sheet_eV": -0.598, "rigid_work_of_separation_J_per_m2": 1.65, "spacing_between_outer_planes_A": 2.271}, "largest_force_eV_per_A": 0.039, "structure_from_learned_potential": {"cell_A": [[0.0, 5.722, 0.0], [-11.563, -2.861, 0.0], [0.0, 0.0, 29.755]], "symbols": ["Mo", "Se", "Se", "Mo", "Se", "Se", "Mo", "Se", "Se", "Mo", "Se", "Se", "Mo", "Se", "Se", "Mo", "Se", "Se", "Mo", "Se", "Se", "Cr", "Cr", "Cr", "Cr", "Cr", "Cr", "Cr", "Cr", "Cr", "Cr", "Cr", "Cr", "Cr", "Cr", "Cr", "Cr", "Cr", "Cr", "Cr", "Cr", "Cr", "Cr", "Cr", "Cr", "Cr", "Cr", "Cr", "Cr", "Cr", "Cr", "Cr", "Cr", "Cr", "Cr", "Cr", "Cr", "Cr", "Cr", "Cr", "Cr", "Cr", "Cr", "Cr", "Cr", "Cr", "Cr", "Cr", "Cr", "Cr", "Cr", "Cr", "Cr", "Cr", "Cr", "Cr", "Cr", "Cr", "Cr", "Cr", "Cr", "Cr", "Cr", "Cr", "Cr", "Cr", "Cr", "Cr", "Cr", "Cr", "Cr", "Cr", "Cr"], "positions_A": [[-14.381, 2.438, 21.09], [-14.333, 4.363, 22.716], [-14.311, 4.351, 19.398], [-11.075, 2.51, 21.072], [-11.025, 4.356, 22.754], [-11.051, 4.36, 19.197], [-12.654, 5.297, 21.09], [-12.701, 7.224, 22.715], [-12.719, 7.21, 19.408], [-7.733, 2.529, 21.059], [-7.737, 4.352, 22.753], [-7.735, 4.355, 19.118], [-9.386, 5.199, 21.064], [-9.39, 7.194, 22.654], [-9.4, 7.188, 19.478], [-4.396, 2.507, 21.072], [-4.449, 4.357, 22.753], [-4.419, 4.359, 19.21], [-6.091, 5.204, 21.066], [-6.081, 7.195, 22.657], [-6.066, 7.19, 19.474], [-1.889, 4.285, 17.08], [-11.561, -0.0, 17.064], [-3.856, 2.878, 17.095], [-1.966, 1.424, 17.08], [0.002, 0.016, 17.094], [-7.709, 2.88, 17.07], [-5.803, 1.434, 17.092], [-3.855, -0.003, 17.069], [-9.62, 1.434, 17.092], [-7.707, 0.017, 17.041], [-5.787, -1.422, 17.069], [-9.631, -1.421, 17.073], [-1.927, 0.0, 15.095], [-11.563, 1.43, 15.095], [-3.854, 4.292, 15.095], [-1.927, 2.861, 15.095], [0.0, 1.43, 15.095], [-7.708, -1.43, 15.095], [-5.781, 2.861, 15.095], [-3.854, 1.43, 15.095], [-9.636, 2.861, 15.095], [-7.708, 1.43, 15.095], [-5.781, 0.0, 15.095], [-9.636, 0.0, 15.095], [-1.927, 1.43, 13.048], [-11.563, -2.861, 13.048], [-3.854, 0.0, 13.048], [-1.927, 4.292, 13.048], [0.0, 2.861, 13.048], [-7.708, 0.0, 13.048], [-5.781, 4.292, 13.048], [-3.854, 2.861, 13.048], [-9.636, -1.43, 13.048], [-7.708, 2.861, 13.048], [-5.781, 1.43, 13.048], [-9.636, 1.43, 13.048], [-1.927, 2.861, 11.009], [-11.563, -1.43, 11.009], [-3.854, 1.43, 11.009], [-1.927, 0.0, 11.009], [0.0, 4.292, 11.009], [-7.708, 1.43, 11.009], [-5.781, 0.0, 11.009], [-3.854, 4.292, 11.009], [-9.636, 0.0, 11.009], [-7.708, -1.43, 11.009], [-5.781, 2.861, 11.009], [-9.636, 2.861, 11.009], [-1.927, 4.292, 8.967], [-11.563, 0.0, 8.967], [-3.854, 2.861, 8.967], [-1.927, 1.43, 8.967], [0.0, 5.722, 8.967], [-7.708, 2.861, 8.967], [-5.781, 1.43, 8.967], [-3.854, 0.0, 8.967], [-9.636, 1.43, 8.967], [-7.708, 0.0, 8.967], [-5.781, 4.292, 8.967], [-9.636, -1.43, 8.967], [-1.927, 0.0, 7.0], [0.0, 4.292, 7.0], [-3.854, 4.292, 7.0], [-1.927, 2.861, 7.0], [0.0, 1.43, 7.0], [-7.708, -1.43, 7.0], [-5.781, 2.861, 7.0], [-3.854, 1.43, 7.0], [-9.636, 2.861, 7.0], [-7.708, 1.43, 7.0], [-5.781, 0.0, 7.0], [-9.636, 0.0, 7.0]]}, "structure_after_dft": {"cell_A": [[0.0, 5.722, 0.0], [-11.563, -2.861, 0.0], [0.0, 0.0, 29.755]], "symbols": ["Mo", "Se", "Se", "Mo", "Se", "Se", "Mo", "Se", "Se", "Mo", "Se", "Se", "Mo", "Se", "Se", "Mo", "Se", "Se", "Mo", "Se", "Se", "Cr", "Cr", "Cr", "Cr", "Cr", "Cr", "Cr", "Cr", "Cr", "Cr", "Cr", "Cr", "Cr", "Cr", "Cr", "Cr", "Cr", "Cr", "Cr", "Cr", "Cr", "Cr", "Cr", "Cr", "Cr", "Cr", "Cr", "Cr", "Cr", "Cr", "Cr", "Cr", "Cr", "Cr", "Cr", "Cr", "Cr", "Cr", "Cr", "Cr", "Cr", "Cr", "Cr", "Cr", "Cr", "Cr", "Cr", "Cr", "Cr", "Cr", "Cr", "Cr", "Cr", "Cr", "Cr", "Cr", "Cr", "Cr", "Cr", "Cr", "Cr", "Cr", "Cr", "Cr", "Cr", "Cr", "Cr", "Cr", "Cr", "Cr", "Cr", "Cr"], "positions_A": [[-14.35, 2.476, 21.074], [-14.345, 4.386, 22.717], [-14.314, 4.375, 19.366], [-11.058, 2.478, 21.045], [-11.041, 4.375, 22.71], [-11.028, 4.402, 19.27], [-12.692, 5.336, 21.076], [-12.696, 7.249, 22.715], [-12.726, 7.232, 19.373], [-7.738, 2.484, 21.027], [-7.74, 4.371, 22.698], [-7.739, 4.407, 19.194], [-9.395, 5.313, 21.071], [-9.39, 7.243, 22.688], [-9.404, 7.209, 19.41], [-4.421, 2.476, 21.048], [-4.438, 4.376, 22.711], [-4.453, 4.399, 19.284], [-6.085, 5.317, 21.073], [-6.089, 7.244, 22.692], [-6.072, 7.21, 19.407], [-1.89, 4.283, 17.059], [-11.563, -0.03, 17.055], [-3.855, 2.864, 17.065], [-1.964, 1.421, 17.06], [0.001, 0.005, 17.064], [-7.707, 2.878, 17.05], [-5.795, 1.428, 17.047], [-3.854, -0.028, 17.056], [-9.625, 1.43, 17.046], [-7.709, -0.024, 17.037], [-5.774, -1.433, 17.082], [-9.641, -1.433, 17.083], [-1.927, 0.0, 15.075], [-11.563, 1.43, 15.075], [-3.854, 4.292, 15.075], [-1.927, 2.861, 15.075], [0.0, 1.43, 15.075], [-7.708, -1.43, 15.075], [-5.781, 2.861, 15.075], [-3.854, 1.43, 15.075], [-9.636, 2.861, 15.075], [-7.708, 1.43, 15.075], [-5.781, 0.0, 15.075], [-9.636, 0.0, 15.075], [-1.927, 1.43, 13.051], [-11.563, -2.861, 13.051], [-3.854, 0.0, 13.051], [-1.927, 4.292, 13.051], [0.0, 2.861, 13.051], [-7.708, 0.0, 13.051], [-5.781, 4.292, 13.051], [-3.854, 2.861, 13.051], [-9.636, -1.43, 13.051], [-7.708, 2.861, 13.051], [-5.781, 1.43, 13.051], [-9.636, 1.43, 13.051], [-1.927, 2.861, 11.022], [-11.563, -1.43, 11.022], [-3.854, 1.43, 11.022], [-1.927, 0.0, 11.022], [0.0, 4.292, 11.022], [-7.708, 1.43, 11.022], [-5.781, 0.0, 11.022], [-3.854, 4.292, 11.022], [-9.636, 0.0, 11.022], [-7.708, -1.43, 11.022], [-5.781, 2.861, 11.022], [-9.636, 2.861, 11.022], [-1.927, 4.292, 8.99], [-11.563, 0.0, 8.99], [-3.854, 2.861, 8.99], [-1.927, 1.43, 8.99], [0.0, 5.722, 8.99], [-7.708, 2.861, 8.99], [-5.781, 1.43, 8.99], [-3.854, 0.0, 8.99], [-9.636, 1.43, 8.99], [-7.708, 0.0, 8.99], [-5.781, 4.292, 8.99], [-9.636, -1.43, 8.99], [-1.927, 0.0, 7.03], [0.0, 4.292, 7.03], [-3.854, 4.292, 7.03], [-1.927, 2.861, 7.03], [0.0, 1.43, 7.03], [-7.708, -1.43, 7.03], [-5.781, 2.861, 7.03], [-3.854, 1.43, 7.03], [-9.636, 2.861, 7.03], [-7.708, 1.43, 7.03], [-5.781, 0.0, 7.03], [-9.636, 0.0, 7.03]]}}], "notes_on_the_results": {"notes": ["the sheet is chemically bound, by over 1 J/m², so mixed states may lie in its gap, and the barriers only say where the free sheet's edges would lie"]}, "run_times": ["starting structure from the learned potential PET-MAD, 2 runs (81 to 93 atoms): 58 to 62 s each on 16 vCPUs (AMD EPYC).", "r²SCAN+rVV10 relaxation in our DFT code, 2 runs (81 to 93 atoms): 794 to 1,401 s each on 16 vCPUs (AMD EPYC).", "r²SCAN+rVV10 single point in our DFT code, 2 runs (81 to 93 atoms): 145 to 289 s each on 60 vCPUs (AMD EPYC, Intel Xeon).", "r²SCAN+rVV10 single points on the whole and its two parts in our DFT code, 2 runs (81 to 93 atoms): 290 to 567 s each on 16 vCPUs (AMD EPYC)."]}